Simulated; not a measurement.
{"formula": "ScVB4", "space_group": "P6/mmm", "property": "optical response and colour of a metal", "method": {"name": "r²SCAN", "program": "dft", "known_error": "In our tests on 21 metals, its reflectance near 633 nm missed the measured one by 4 percentage points in the median, but by 19 to 28 in copper, TiN and AuAl₂, and in an earlier test by 38 in VN."}, "notes": ["The spectrum is that of independent particles, without local fields or spin–orbit coupling. The free electrons' damping isn't calculated, but taken as 0.1 eV. The transitions between bands are smeared by 0.1 eV, and their lifetimes, which would smooth peaks and dips, are left out.", "A reflectance is a flat surface's at normal incidence, and the colour is that of its mirror reflection in daylight. They and ε are means over polarisations. The film is free-standing and has that mean ε, and the sunlight is AM1.5G. The sphere is far smaller than the wavelength, and a value for a range is a mean over photon energy.", "The lowest plasmon is taken as the first energy at which ε₁ rises through zero with an ε₂ under 2, or under 5 if that zero is sharp. The strongest peak of energy loss can lie far higher. Over 8 eV ε₁ often grazes zero, so the plasmon can be many eV wide, and another zero could have counted. Its energy hasn't been tested against measurement."], "structure": {"cell": {"a": 3.03, "c": 6.617}, "sites": [["Sc", "1a", 0, 0, 0], ["V", "1b", 0, 0, 0.5], ["B", "4h", "1/3", "2/3", 0.2698]], "relaxed_in": "r²SCAN", "starting_structure": "a calculated one, made by putting other elements into a structure from the Materials Project or the Crystallography Open Database and relaxing it with the learned potential PET-OMat"}, "values": {"unscreened_plasma_energy_of_free_electrons_eV": 3.86, "least_unscreened_plasma_energy_over_polarisations_eV": 2.85, "polarisation_of_plasmon_and_onset": "across c", "lowest_plasmon_eV": 22.33, "interband_onset_eV": null, "reflectance_percent": {"450 nm": 49, "550 nm": 56, "633 nm": 58, "650 nm": 58}, "permittivity_at_633_nm": {"ε1": -0.42, "ε2": 25}, "interband_ε2": {"0.5 eV": 42, "0.75 eV": 42, "1 eV": 36, "1.25 eV": 30, "1.5 eV": 27, "2 eV": 24, "3 eV": 13, "5 eV": 8.9}, "plasmonic_quality_−ε1/ε2_at_633_nm": 0.02, "colour_CIELAB": {"L*": 80, "a*": -1, "b*": 7, "C*": 7}, "sunlight_absorbed_by_an_opaque_piece_percent": 43, "daylight_through_a_10_nm_film_percent": 22, "width_of_hyperbolic_range_eV": 0.0, "absorption_of_a_small_sphere_in_water_um2_per_um3": {"400 to 700 nm": 15, "700 to 1350 nm": 4.6}, "mean_interband_ε2_from_800_to_2500_nm": 35}, "ground_state": {"method": "r²SCAN", "program": "dft", "energy_above_hull_meV_per_atom": 0, "magnetic_order": "none"}, "notes_on_the_results": {"notes": ["The free electrons' plasma energy is 3.86 eV (4.3 across c and 2.8 along c). The plasmon is given for light polarised across c, where the crystal conducts best. That polarisation's ε₁ first rises through zero at 1.20 eV, but with an ε₂ of 32 that is too damped to count as a plasmon. The lowest zero that is sharp, or has little loss, is the plasmon at 22.33 eV.", "Up to 8 eV, the mean ε₂ of the transitions between bands has a local peak of 7.8 at 6.9 eV. For light polarised across c, the ε₂ of the transitions between bands is already over 1 at 0.3 eV, the lowest energy that is looked at, so no onset is given. A clear window, in which it stays under 1 just above the plasmon, is looked for only where the plasmon lies under 5 eV.", "At 633 nm, by axis, ε is −2.0 + 24i across c and 2.7 + 25i along c. Depending on the polarisation, it reflects 58% across c and 56% along c, a contrast of 3 points by the unrounded values.", "The absorption of a small sphere of it in water has no strong, clear peak between 0.5 and 5 eV, but rises to 57 μm² per μm³ by 5 eV. The sphere's plasmon needs ε₁ near −3.5 and a small ε₂.", "From 3.73 eV to 4.91 eV, ε₁ is negative for one polarisation and positive for another, and that is the widest of several such stretches. But to count as hyperbolic it has to be larger in size than ε₂ in both, and no such range is 0.05 eV wide. Within that stretch it comes nearest at 4.08 eV, where ε is −3.0 + 10i across c and 3.8 + 11i along c."]}, "run_times": {"this_property": ["r²SCAN single point with independent-particle optics (6 atoms, 1,372 k-points, 30 empty bands): 6.7 min on 4 vCPUs (AMD EPYC)."]}}